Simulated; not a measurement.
{"step": "CH2NC* → CHNC* + H*", "face": "Rh(111)", "about": "Part of a network of reactions for the thermal atomic layer deposition of Rh on itself. The slab was cut from the crystal at rev-vdW-DF2's lattice (a = 3.811 Å), and is 6.6 Å thick, with its lowest 50% of atoms held. In rev-vdW-DF2's tests of this slab with Cl, CO and an adatom, a finer k-mesh than the energies' moved an energy of adsorption by up to 0.01 eV (0.6%), a wider cell (where the site was the same) by 0.04 eV (2.1%), and more held layers by 0.06 eV (3.0%), where the percentages are of those energies' mean size. The clean slab has no moment in rev-vdW-DF2, but r²SCAN+rVV10 has a magnetic state that is 3 meV an atom lower, which isn't used.", "method": "Plane-wave PAW DFT in our DFT code. rev-vdW-DF2 made the structures and vibrations, from starts that learned potentials proposed, and r²SCAN+rVV10, optB88-vdW and RPBE are single points on those structures. optB88-vdW is close kin to rev-vdW-DF2, so their agreement shows little, and RPBE has no dispersion, so it binds large fragments too weakly. A star marks what is adsorbed. Each fragment is alone in its cell on a clean face, where a film that grows is crowded and rough. Energies are electronic, with no zero-point energy unless they say so. The slab is Rh64, with its lowest 32 atoms held, in a cell of 1.01 nm² by 22.5 Å, with a dipole correction. Its k-mesh is 2×2 shifted for structures and 3×3 shifted for energies, which are extrapolated from a Gaussian smearing of 0.2 eV. Each energy had a search for lower electronic states. rev-vdW-DF2's also tested for a magnet, and the other methods have spin only where it found one. Wavenumbers are with the slab held still, so by the reduced mass the stretch of a bond to one of its atoms is too low, by up to about half where that atom is much the lighter. Reactants and products are each at their lowest found, and apart, from runs that aren't among those timed here. Atoms count as bonded within 1.22 times the sum of their covalent radii plus 0.1 Å, and hollows of different stacking aren't told apart.", "search": "The learned potential PET-MAD began 18 scans and 40 guesses with the bonds half made, and refined the lowest, which it also tried at 24 other places. Another learned potential climbed from 32 copies of the lowest tops. DFT tried 4 of the lowest paths, and a lower one may exist. Moves between sites and conformers are taken to be faster than the step. One calculator jumped between all these structures, which is the likely cause of any warning on its trajectory's energy.", "known_errors": ["Against 15 barriers of small molecules on Ru, Rh, Ir and NiAl, derived from measurements (three are those of functionals that match molecular beams, one of them RPBE), the mean absolute error was 0.41 eV (46% of the mean size) in rev-vdW-DF2, 0.50 (55%) in r²SCAN+rVV10, 0.35 (39%) in optB88-vdW and 0.16 (18%) in RPBE. On average rev-vdW-DF2 put the 7 from the gas 0.56 eV (77%) too low, the 5 splittings on the surface 0.29 eV (31%) too low and the 3 recombinations 0.28 eV (22%) too high. In rev-vdW-DF2, 29 differences between them of over 0.2 eV (0.87 on average) were 58% off, and 86% had the right sign. So rev-vdW-DF2 missed our pass mark (0.2 eV and 25%, with differences under 50% off and 85% right in sign). RPBE met it. Trends between faces are barely tested. No measured case had a halogen, a precursor or a large ligand, or was on Mo or a silicide.", "A random 162 steps were searched again on PET-MAD alone, about three times as hard and from another seed. In rev-vdW-DF2 its top was over 0.1 eV lower (about 14% of a typical barrier) in 24, and that much higher in 11. Only 10 of the lower ones were converged saddles that lead to the products, and those were at most 0.5 eV lower.", "As a test of the program alone, VASP made r²SCAN+rVV10 single points on the same structures for 1099 steps of smaller fragments without spin. Its barriers differed from our DFT code's by a mean 0.004 eV (0.6% of their mean size), and by at most 0.03."], "outcome": "The top is a saddle that was converged on DFT's forces, with a negative curvature along its mode. DFT relaxations from its two sides gave the structures before and after it. Those could stop at 0.05 eV/Å, so either may be a shelf and no true minimum.", "top_above_the_reactants_eV": {"rev-vdW-DF2": 0.7, "r²SCAN+rVV10": 0.53, "optB88-vdW": 0.86, "RPBE": 1.08, "range": "0.55 eV, 69% of their mean size (0.33 eV without RPBE)"}, "reaction_energy_eV": {"rev-vdW-DF2": 0.16, "r²SCAN+rVV10": -0.05, "optB88-vdW": 0.31, "RPBE": 0.54, "range": "0.59 eV, 223% of their mean size (0.36 eV without RPBE)", "signs": "differ"}, "rates": {"about": "By transition-state theory, at kT/h over the highest in free energy of the top and the two sides, with no tunnelling, diffusion or count of equivalent paths. Where two fragments meet, a constant is per site, and is to be multiplied by both coverages. The adsorbate's atoms vibrate harmonically on a rigid slab, with imaginary modes and those under 50 cm⁻¹ raised to that, which understates the entropy of what is loosely bound.", "°C": [200, 300, 400], "forward": {"rev-vdW-DF2_zero_point_change_to_the_top_eV": -0.15, "rev-vdW-DF2_prefactor_over_the_top_at_300_°C_per_s": "7.4e+11", "log10_rate_constant_per_s": {"rev-vdW-DF2": [6.0, 7.1, 7.8], "r²SCAN+rVV10": [7.9, 8.6, 9.1], "optB88-vdW": [4.3, 5.6, 6.6], "RPBE": [2.0, 3.7, 4.9], "range": [5.9, 4.9, 4.2], "range_without_RPBE": [3.6, 3.0, 2.5]}}, "backward": {"rev-vdW-DF2_zero_point_change_to_the_top_eV": 0.0, "rev-vdW-DF2_prefactor_over_the_top_at_300_°C_per_s": "8.8e+12", "log10_rate_constant_per_s": {"rev-vdW-DF2": [7.1, 8.2, 8.9], "r²SCAN+rVV10": [6.7, 7.8, 8.6], "optB88-vdW": [7.0, 8.1, 8.8], "RPBE": [7.1, 8.2, 8.9], "range": [0.4, 0.4, 0.3], "range_without_RPBE": [0.4, 0.4, 0.3]}}}, "in_rev-vdW-DF2": {"apart": {"CH2NC*": "C to 3 Rh", "CHNC*": "C to 3 Rh; N to 1 Rh; C to 2 Rh", "H*": "H to 3 Rh"}, "along_the_path": {"before": {"eV_against_the_top_on_the_structures_mesh": -0.65, "parting_C3–H5_Å": 1.1, "bonded": "C to 3 Rh; N to 1 Rh; C to 1 Rh"}, "top": {"eV_against_the_top_on_the_structures_mesh": 0.0, "parting_C3–H5_Å": 1.54, "bonded": "C to 3 Rh; N to 1 Rh; C to 2 Rh; H to 1 Rh"}, "after": {"eV_against_the_top_on_the_structures_mesh": -0.58, "parting_C3–H5_Å": 2.91, "bonded": "C to 3 Rh; N to 1 Rh; C to 2 Rh; H to 3 Rh"}}, "at_the_top": {"bonds_to_the_slab_Å": {"C1–Rh(s)": [1.95, 1.98, 2.1], "N2–Rh(s)": [2.23], "C3–Rh(s)": [2.06, 2.26], "H5–Rh(s)": [1.64]}, "own_bonds_Å": {"C1–N2": 1.34, "N2–C3": 1.38, "C3–H4": 1.1}, "bader_charge_e": -0.48, "bader_charges_e": {"C1": 0.18, "N2": -1.0, "C3": 0.24, "H4": 0.09, "H5": 0.01}, "work_function_eV": {"clean": 5.43, "with_it": 5.28}, "d_band_centre_of_the_bonded_atoms_when_clean_eV": -1.77, "largest_move_of_a_slab_atom_Å": 0.19, "wavenumbers_cm-1": "790i 187 234 316 377 444 492 512 628 876 1073 1111 1245 1806 3022", "structure_Å": "C1 0.00 0.00 1.23; N2 0.72 -0.71 2.12; C3 0.93 -2.03 1.79; H4 1.58 -2.56 2.50; H5 -0.36 -2.87 1.75; Rh(s) 1.60 -0.73 0.07; Rh(s) 0.12 1.64 0.14; Rh(s) -1.33 -0.73 0.01; Rh(s) 0.12 -3.05 0.19"}}, "run_times": ["a search for a fragment's poses with the learned potential PET-MAD (69 atoms): 331 s on 16 vCPUs (AMD EPYC).", "a search for a step's saddles with the learned potential PET-MAD (69 atoms): 488 s on 16 vCPUs (AMD EPYC).", "rev-vdW-DF2 search for a saddle and its ends in our DFT code, with the learned potential PET-MAD choosing the steps, 2 runs (69 atoms): 421 to 1,072 s each on 16 vCPUs (AMD EPYC).", "rev-vdW-DF2 relaxation of a slab in our DFT code (64 atoms): 27 s on 16 vCPUs (AMD EPYC).", "rev-vdW-DF2 single point on a slab in our DFT code, with a search for lower electronic states, 3 runs (64 to 69 atoms): 21 to 305 s each on 16 vCPUs (AMD EPYC).", "r²SCAN+rVV10 single point on a slab in our DFT code, with a search for lower electronic states, 2 runs (64 to 69 atoms): 103 to 159 s each on 16 vCPUs (AMD EPYC).", "optB88-vdW single point on a slab in our DFT code, with a search for lower electronic states, 2 runs (64 to 69 atoms): 43 to 59 s each on 16 vCPUs (AMD EPYC).", "RPBE single point on a slab in our DFT code, with a search for lower electronic states, 2 runs (64 to 69 atoms): 26 to 54 s each on 16 vCPUs (AMD EPYC).", "searches for saddles and their ends with a learned potential, and not DFT (69 atoms): 17 s on one shared H100.", "rev-vdW-DF2 force constants of an adsorbate by finite differences in our DFT code (69 atoms): 379 s on 16 vCPUs (AMD EPYC)."]}